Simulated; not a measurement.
{"fragment": "CH3", "formula": "CH3", "covered_by": "I*, 8 in the cell, or 5.7 a nm²", "face": "Al₃Ta(110)", "about": "Part of a network of reactions for the thermal atomic layer deposition of Al3Ta on itself. The slab was cut from the crystal at rev-vdW-DF2's lattice (a = 3.846, c = 8.550 Å), and is 8.1 Å thick, with its lowest 57% of atoms held and Al outermost. In rev-vdW-DF2 it had the lowest surface energy of 23 endings of 9 low-index faces that aren't polar, each in its smallest cell, at chemical potentials midway between those of the film's equilibria with its two neighbouring solids. In rev-vdW-DF2's tests of this slab with Cl, CO and an adatom, a finer k-mesh than the energies' moved an energy of adsorption by up to 0.01 eV (0.7%), a wider cell (where the site was the same) by 0.01 eV (0.6%), and more held layers by 0.04 eV (2.3%), where the percentages are of those energies' mean size.", "method": "Plane-wave PAW DFT in our DFT code. rev-vdW-DF2 made the structures and vibrations, from starts that learned potentials proposed, and r²SCAN+rVV10, optB88-vdW and RPBE are single points on those structures. optB88-vdW is close kin to rev-vdW-DF2, so their agreement shows little. RPBE has no dispersion, so it binds large fragments too weakly, to the slab and to each other. A star marks what is adsorbed. Energies are electronic, with no zero-point energy unless they say so. PET-MAD ran with D3 dispersion. The slab is Al66Ta18, with its lowest 48 atoms held, in a cell of 1.40 nm² by 25 Å, with a dipole correction. Its k-mesh is 2×2 shifted for structures and 3×3 for energies, which are extrapolated from a Gaussian smearing of 0.2 eV. Each energy had a search for lower electronic states. rev-vdW-DF2's also tested for a magnet, and the other methods have spin only where it found one. In a bond or a structure the slab's atoms are marked (s) and the layer's (l), and z is from the slab's highest atom under the layer alone. Atoms count as bonded within 1.22 times the sum of their covalent radii plus 0.1 Å, and hollows of different stacking aren't told apart. Wavenumbers are with the slab held still, so by the reduced mass the stretch of a bond to one of its atoms is too low, by up to about half where that atom is much the lighter. The layer is held still too, so the stretch of a heavy atom's bond to one of its light atoms can be several times too low. The layer's copies are spectators, and whatever the equation names is added to them. Every structure has that same count, which stay whole on the slab but are arranged anew, and its energy is taken against the layer alone, as its own search arranged it, which needn't be the lowest way. What is added can squeeze the spectators into the rest of a small cell, which can cost more than on a wide face at this coverage. Only a metal atom that is added, bare or in a complex, may bond to spectators, and not if one of its ligands is their like. Any other bond to one counts as another species, and so as another step. Whether such a layer would form, or last at a process's temperature, isn't tested here.", "the_layer_alone_in_rev-vdW-DF2": {"copies_by_their_bonds": {"I to 2 Al": 4, "I to 2 Al and 1 Ta": 2, "I to 1 Al": 2}}, "known_errors": ["Against 9 binding energies of H, O and small molecules on Ru, Rh and Ir, derived from measurements, the mean absolute error was 0.33 eV (29% of the mean size) in rev-vdW-DF2, 0.49 (43%) in r²SCAN+rVV10, 0.33 (29%) in optB88-vdW and 0.29 (25%) in RPBE. In rev-vdW-DF2, all of them were too strong. RPBE's error is mostly that of NH₃ and two alkanes, which it binds too weakly or not at all. In rev-vdW-DF2, 7 differences between them of over 0.2 eV (0.61 on average) were 25% off, and 100% had the right sign. So rev-vdW-DF2 missed our pass mark (0.2 eV and 25%, with differences under 50% off and 85% right in sign). Trends between faces are barely tested. No measured case had a halogen, a precursor or a large ligand, or was on Mo or a compound.", "That check is of clean faces. Among spectators only two values were checked, water's binding among O on Ru and CO's barrier to burning among O on Rh (with 0.44 of a layer, against the measured 0.5), and the mean absolute error was 0.18 eV (20% of the mean size) in rev-vdW-DF2, 0.33 (37%) in r²SCAN+rVV10, 0.18 (21%) in optB88-vdW and 0.27 (30%) in RPBE. These are too few for a pass.", "A lower arrangement may exist. A fragment that is no step's reactant has seldom had such a start.", "Of 161 random states and tops on covered faces, a search twice as long from another seed found one lower by over 0.1 eV for 29 (18%), by 1.12 eV at most, and only a higher one for 25. It found one for 1 of the 2 that had none.", "In 14 random cases with no spin in the narrower cells, VASP's r²SCAN+rVV10 gave the saddles' heights over their two ends within 0.008 eV of this program's on average (1.0% of their mean size), and 0.04 eV at worst."], "search": "The learned potential PET-MAD relaxed 68 starts, and then 32 changes to the lowest. Some were set aside, as it bonded to a spectator (18 starts). Another learned potential relaxed the lowest again. DFT relaxed 5 of the proposed structures.", "reaction": "CH3(g) → CH3*", "its_energy_eV": {"covered": {"rev-vdW-DF2": -1.65, "r²SCAN+rVV10": -1.4, "optB88-vdW": -1.65, "RPBE": -0.98, "range": "0.67 eV, 47% of their mean size (0.25 eV without RPBE)", "signs": "agree"}, "clean": {"rev-vdW-DF2": -2.13, "r²SCAN+rVV10": -1.94, "optB88-vdW": -2.14, "RPBE": -1.8}}, "rise_from_the_clean_face_eV": {"rev-vdW-DF2": 0.48, "r²SCAN+rVV10": 0.53, "optB88-vdW": 0.49, "RPBE": 0.82, "range": "0.34 eV, 59% of their mean size (0.05 eV without RPBE)", "signs": "agree"}, "in_rev-vdW-DF2": {"bonded": "C to 1 Al", "bonded_on_the_clean_face": "C to 1 Al", "bonds_to_the_slab_Å": {"C1–Al(s)": [2.0]}, "own_bonds_Å": {"C1–H2": 1.1, "C1–H3": 1.1, "C1–H4": 1.1}, "bader_charge_e": -0.68, "bader_charges_e": {"C1": -0.7, "H2": 0.01, "H3": 0.01, "H4": -0.0}, "work_function_eV": {"the_layer_alone": 5.06, "with_it": 5.13}, "to_the_nearest_spectators_Å": ["H3–I(l) 3.01", "H4–I(l) 3.31", "H2–I(l) 3.50"], "structure_Å": "C1 0.00 0.00 2.12; H2 0.69 0.78 2.47; H3 0.34 -0.99 2.47; H4 -0.99 0.19 2.56; Al(s) -0.06 -0.02 0.12; I(l) 0.37 -4.00 2.48; I(l) -4.01 1.22 1.67; I(l) 3.03 3.37 2.40"}, "run_times": ["a search for a fragment's layers with the learned potential PET-MAD (102 atoms): 1,970 s on 16 vCPUs (AMD EPYC).", "anneals by molecular dynamics, and relaxations with a learned potential, and not DFT (92 atoms): 148 s on one shared H100.", "relaxations with a learned potential, and not DFT, 2 runs (92 to 96 atoms): 1 s each on one shared H100.", "rev-vdW-DF2 relaxation of a slab in our DFT code, 10 runs (92 to 96 atoms): 88 to 167 s each on 16 vCPUs (AMD EPYC, Intel Xeon).", "rev-vdW-DF2 single point on a slab in our DFT code, with a search for lower electronic states, 3 runs (92 to 96 atoms): 21 to 348 s each on 16 vCPUs (AMD EPYC).", "a search for a fragment's poses with the learned potential PET-MAD (88 atoms): 122 s on 16 vCPUs (Intel Xeon).", "a search for a fragment's poses among spectators with the learned potential PET-MAD (96 atoms): 240 s on 16 vCPUs (Intel Xeon).", "r²SCAN+rVV10 single point on a slab in our DFT code, with a search for lower electronic states, 2 runs (92 to 96 atoms): 203 to 518 s each on 16 vCPUs (AMD EPYC, Intel Xeon).", "optB88-vdW single point on a slab in our DFT code, with a search for lower electronic states, 2 runs (92 to 96 atoms): 60 to 91 s each on 16 vCPUs (AMD EPYC).", "RPBE single point on a slab in our DFT code, with a search for lower electronic states, 2 runs (92 to 96 atoms): 43 to 73 s each on 16 vCPUs (AMD EPYC).", "rev-vdW-DF2 force constants of an adsorbate by finite differences in our DFT code (96 atoms): 400 s on 16 vCPUs (AMD EPYC)."]}